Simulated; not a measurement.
{"formula": "Ni10Ga6B", "space_group": "P-31m", "property": "orbital make-up of the electronic states", "method": {"name": "r²SCAN, with Löwdin's projections of the states", "program": "our DFT code", "known_error": "In our tests on 61 crystals, our DFT code and VASP agreed within 0.05 eV on a centre and 1 point on a share nine times in ten, but another choice of orbitals often changes a share by 10 to 60% of itself, and typically moves a centre by 0.1 eV, or by 0.3 for an early metal's d and 0.7 for a metal's p."}, "notes": ["Our DFT code projects the states on free atoms' orbitals, made orthogonal by Löwdin's method, and our own script averages over energy, so counts and shares are approximate.", "A shell's centre is the mean energy of the middle 80% of its filled states, over all its element's atoms, and its marks are the means around their 10% and 90% points. Its count includes its share of the bonds, so a formally empty shell has one too.", "Energies are from the Fermi level, and states are counted down to −12 eV, or −17 for Ga 4s, Ga 4p and B 2p. A shell may have gaps between its marks, so its centre is a mean and needn't be a level. Weight in a distant band can pull a mark far out, and the centre too.", "Densities of states are of both spins, and are converged to about 5%, except beside narrow peaks and in dips. Those at the Fermi level are averaged over about 0.1 eV, so beside a steep edge they take in its tail.", "The rest of the states lies in shells that aren't named, such as most elements' outer s, or in no orbital, as between the atoms. Most metals' empty p shells aren't projected on, so their neighbours' counts and shares take in part of that weight."], "structure": {"cell": {"a": 6.842, "c": 4.817}, "sites": [["Ni", "2c", "1/3", "2/3", 0], ["Ni", "2d", "1/3", "2/3", 0.5], ["Ni", "6k", 0.227, 0, 0.2599], ["Ga", "6k", 0.4021, 0, 0.7517], ["B", "1a", 0, 0, 0]], "relaxed_in": "r²SCAN", "starting_structure": "a calculated one from the Alexandria database"}, "values": {"filled_shells": {"Ni 3d": {"electrons_per_atom": 8.9, "centre_eV": -2.06, "lower_mark_eV": -3.8, "upper_mark_eV": -0.9}, "Ga 4s": {"electrons_per_atom": 1.2, "centre_eV": -7.44, "lower_mark_eV": -10.3, "upper_mark_eV": -3.4}, "Ga 4p": {"electrons_per_atom": 2.5, "centre_eV": -4.26, "lower_mark_eV": -8.7, "upper_mark_eV": -1.5}, "B 2p": {"electrons_per_atom": 2.6, "centre_eV": -4.75, "lower_mark_eV": -7.5, "upper_mark_eV": -2.6}}, "states_at_the_fermi_level_per_eV_per_atom": 0.38, "mean_states_per_eV_per_atom_in_ranges_from_the_fermi_level": {"−1.5 to 0 eV": 1.26, "−0.3 to 0 eV": 0.39, "0 to 0.3 eV": 0.39, "0 to 1.5 eV": 0.3}, "shares_at_the_fermi_level_percent": {"Ni 3d": 67, "Ga 4p": 22, "Ga 4s": 3, "B 2p": 3, "the rest": 5}, "states_at_the_fermi_level_per_eV_per_atom_of_its_element": {"Ni 3d": 0.43, "Ga 4s": 0.035, "Ga 4p": 0.24, "B 2p": 0.18}}, "ground_state": {"method": "r²SCAN", "program": "our DFT code", "energy_above_hull_meV_per_atom": 57, "magnetic_order": "none"}, "notes_on_the_results": {"notes": ["Within 1.5 eV of the Fermi level the density of states, per eV and atom and averaged over about 0.1 eV, is highest (2.65) at −1.00 eV. It stays above half of that from −1.83 to −0.83 eV, which reaches beyond those 1.5 eV. Within 1.5 eV of the Fermi level it is lowest (0.19) at the upper end of that range."]}, "run_times": {"this_property": ["Our DFT code, r²SCAN single point with density of states (17 atoms, 288 k-points, 1,694-point k-mesh for the density of states): 74 s on 16 vCPUs (Intel Xeon)."]}}